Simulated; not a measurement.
{"formula": "BaAg3As2", "space_group": "C2/m", "property": "electric field gradients and quadrupole couplings", "method": {"name": "r²SCAN", "program": "dft", "known_error": "In our tests on 74 crystals, 83 quadrupole couplings of various elements lay typically 10% from the measured ones, and within 25% four times in five, though small ones can be far off."}, "notes": ["The gradients are for atoms at rest. Vzz is the tensor's principal value of largest size. A coupling is the size of eQVzz/h, for the isotope's tabulated quadrupole moment Q (Stone, IAEA, INDC(NDS)-0833, 2021). A site's number counts its element's sites in the structure's order."], "caution": "Some of these results are doubtful; see the notes after them.", "values": {"sites": {"Ba": {"Vzz_1e21_V_per_m2": -1.68, "asymmetry": 0.94, "isotope": "137Ba", "quadrupole_coupling_size_MHz": 9.57, "highest_NQR_line_MHz": 5.44}, "Ag1": {"Vzz_1e21_V_per_m2": 6.15, "asymmetry": 0.51}, "Ag2": {"Vzz_1e21_V_per_m2": -4.82, "asymmetry": 0.25}, "Ag3": {"Vzz_1e21_V_per_m2": 9.19, "asymmetry": 0.01}, "As1": {"Vzz_1e21_V_per_m2": -1.75, "asymmetry": 0.67, "Vzz_axis": "at 36° to its shortest bond (to Ag)", "isotope": "75As", "quadrupole_coupling_size_MHz": 13.2, "highest_NQR_line_MHz": 7.07}, "As2": {"Vzz_1e21_V_per_m2": 23.6, "asymmetry": 0.08, "Vzz_axis": "towards a neighbouring As", "isotope": "75As", "quadrupole_coupling_size_MHz": 177, "highest_NQR_line_MHz": 88.6}}}, "structure": {"cell": {"a": 16.711, "b": 4.468, "c": 8.042, "beta": 114.81}, "sites": [["Ba", "4i", 0.1468, 0, 0.0664], ["Ag", "4i", 0.0474, 0, 0.3858], ["Ag", "4i", 0.3106, 0, 0.5544], ["Ag", "4i", 0.4065, 0, 0.3329], ["As", "4i", 0.1929, 0, 0.6979], ["As", "4i", 0.4801, 0, 0.8249]], "relaxed_in": "r²SCAN", "starting_structure": "a calculated one from the Alexandria database"}, "ground_state": {"method": "r²SCAN", "program": "dft", "energy_above_hull_meV_per_atom": 20, "magnetic_order": "none"}, "notes_on_the_results": {"notes": ["By Löwdin's projections, As1's p orbital along the axis of Vzz holds 1.38 electrons, and the two across it 1.36 each on average; As2's p orbital along the axis of Vzz holds 1.04 electrons, and the two across it 1.42 each on average. These counts move charge from anions to cations, so they compare only between sites with like neighbours, and to about 0.03 electron. In our tests such counts followed large changes of a gradient, but not always those of about 10%.", "At Ba, Ag1, Ag2 and Ag3, a coarser mesh of k-points may change the gradient by up to a quarter, or by 0.04 × 10²¹ V/m² where it is small.", "Where the asymmetry is near 1, Vzz's sign and axis say little."]}, "run_times": {"this_property": ["r²SCAN single point with electric field gradients, 2 runs (12 atoms): 18 s (384 k-points) and 30 s (768 k-points) on 16 vCPUs (AMD EPYC).", "r²SCAN single point (12 atoms, 384 k-points): 28 s on 16 vCPUs (AMD EPYC).", "Together these used 20 vCPU-minutes."]}}